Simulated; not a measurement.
{"formula": "Sc", "space_group": "P6_3/mmc", "property": "the elastic constants, and the bulk, shear and Young's moduli, in a hybrid", "method": {"name": "small strains in a hybrid, starting from the crystal as relaxed in PBE0", "program": "dft", "run_in": "PBE0", "in_general": "The crystal is strained slightly along each independent direction, in the hybrid that relaxed it and its own magnetic order. Each cell's atoms are relaxed on a coarse k-mesh, and r²SCAN's change of stress on a fine one corrects for that, except in a magnetic or correlated insulator, or where a strain nearly closes r²SCAN's gap. The moduli are Hill's means at 0 K. The DFT code relaxes the crystal and each strained cell's atoms, and gives the stresses. Our own scripts combine them and fit the constants.", "caveats": ["The DFT code strained the relaxed crystal in PBE0. Its largest moment is 0.48 μB. Its stresses are corrected for a coarse k-mesh by runs of r²SCAN."]}, "caution": "Some of these results are doubtful; see the notes after them.", "structure": {"cell": {"a": 3.291, "c": 5.337}, "sites": [["Sc", "2c", "1/3", "2/3", 0.25]], "relaxed_in": "PBE0", "starting_structure": "a measured one from the Crystallography Open Database"}, "values": {"bulk_modulus_in_GPa": 61, "shear_modulus_in_GPa": 44, "Young's_modulus_in_GPa": 106}, "notes_on_the_results": {"notes": ["The DFT code strained the relaxed crystal in PBE0. Its largest moment is 0.48 μB. Its stresses are corrected for a coarse k-mesh by runs of r²SCAN. r²SCAN has next to no gap there, so that correction is rough. With unscreened exchange a metal's shear constants may be further off. HSE06 is poor for d metals. In a magnetic alloy or element, PBE0 has several states of the d orbitals, and one of lower symmetry may lie below this one. In our tests in HSE06 one did in four of eight such metals, by 0.04 to 0.21 eV per atom.", "Elastic constants in GPa (atoms relaxed under strains of about 2%, x along a and y in the plane of a and b): C₁₁ = 121, C₁₂ = 44.9, C₁₃ = 17.6, C₃₃ = 143, C₄₄ = 41.8.", "A polycrystal, by Hill's mean: bulk modulus 60.6 GPa, shear modulus 43.8 GPa, Young's modulus 106 GPa, Poisson's ratio 0.21.", "With 1,764 k-points on the coarse mesh in place of 1,152, the bulk and shear moduli are 60.6 and 43.5 GPa, and single strains' stiffnesses move by up to 2%.", "Held at the hybrid's lattice and not its own, and with its atoms relaxed, r²SCAN gives a bulk modulus of 56.5 GPa and a shear modulus of 37.1 GPa."], "on_the_method": {"caveats": ["With 1,764 k-points on the coarse mesh in place of 1,152, the bulk and shear moduli are 60.6 and 43.5 GPa, and single strains' stiffnesses move by up to 2%.", "r²SCAN has next to no gap there, so that correction is rough. With unscreened exchange a metal's shear constants may be further off. HSE06 is poor for d metals. In a magnetic alloy or element, PBE0 has several states of the d orbitals, and one of lower symmetry may lie below this one. In our tests in HSE06 one did in four of eight such metals, by 0.04 to 0.21 eV per atom."]}}, "run_times": {"this_calculation": ["r²SCAN relaxation in a fixed cell for the elastic constants, 5 runs (2 atoms, 9,375 k-points, spin-polarised): from 10 s (1 step) to 3.7 min (3 steps) on 16 vCPUs, summing to 5.4 min.", "PBE0 relaxation in a fixed cell for the elastic constants, 5 runs (2 atoms, 1,152 k-points, spin-polarised): from 1.8 min (1 step) to 5.8 min (2 steps) on 16 vCPUs, summing to 17 min.", "r²SCAN single point for the elastic constants, 12 runs (2 atoms, spin-polarised): from 10 s (1,152 k-points) to 39 s (1,764 k-points) on 4 vCPUs (Intel Xeon), summing to 4.8 min.", "r²SCAN single point for the elastic constants, 2 runs (2 atoms, 9,375 k-points, spin-polarised): 44 to 47 s each on 16 vCPUs (AMD EPYC).", "PBE0 single point for the elastic constants, 4 runs (2 atoms, 1,764 k-points, spin-polarised): 83 s to 9.1 min each on 16 vCPUs, summing to 27 min.", "Together these used 14 vCPU-hours."]}}